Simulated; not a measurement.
{"formula": "FeTe2", "space_group": "Pnnm", "property": "point defect", "of": {"defect": "I on Te's site"}, "method": {"name": "HSE06 supercell at one k-point, with the atoms held where r²SCAN left them after a search in PBEsol, and corrected for its size", "program": "VASP 6.6.1, with our DFT code for the band gap and the permittivities, our DFT code for the step to the valence-band top, and pydefect 0.10.1 for the correction", "known_error": "Twenty donors' levels were 0.13 eV from measured ones on average, but the eight deeper than 0.1 eV were 0.3 off and the worst 1.2. Any check of this hybrid's levels against measurement, here or in the notes, used r²SCAN's step from the supercell's highest filled level to the valence-band top. None was repeated with the hybrid's own step, which is used here. That step is calculated in our DFT code, and is taken to be the same in VASP."}, "notes": ["Charges from +1 to −1 were calculated, in a supercell of 48 atoms whose images lie 10.5 Å apart. There, at one mean-value k-point, away from Γ, VASP relaxed ten defect structures with PBEsol, and then, with r²SCAN, the best at each charge that the defect held. A relaxation stops, often at its first step in the second functional, once it is predicted to gain under 4 meV more in the first or 8 meV in the second, and that gain is counted. One that runs out of steps may have up to 50 meV left. The size correction (after Kumagai and Oba) uses a static permittivity of 21 to 32 by axis.", "Only the nearest neighbours are listed, so longer bonds may be left out.", "HSE06 may make the gap of a non-magnetic compound of Fe far too wide, as it does pyrite's by over 1 eV, so levels may lie nearer one edge or both than is given."], "caution": "Some of these results are doubtful; see the notes after them.", "values": {"host_band_gap_eV": 1.09, "stable_charges": [1, 0], "further_charges_may_be_stable": true, "transition_levels": [{"charges": "+1/0", "above_valence_band_eV": null, "below_conduction_band_eV": null}]}, "structure": {"cell": {"a": 5.246, "b": 6.246, "c": 3.88}, "sites": [["Fe", "2a", 0, 0, 0], ["Te", "4g", 0.2241, 0.363, 0]], "relaxed_in": "r²SCAN", "starting_structure": "a calculated one from the Materials Project"}, "ground_state": {"method": "r²SCAN", "program": "our DFT code", "energy_above_hull_meV_per_atom": 25, "magnetic_order": "none"}, "notes_on_the_results": {"notes": ["VASP then ran HSE06 on two of the defect's structures and on the perfect cell, with the atoms held. Those are the states that were stable in r²SCAN or might become so, and the hybrid hasn't tested any other charge. The valence-band top is the perfect cell's highest level, moved by HSE06's own step from its k-point to the true top, and the gap of 1.1 eV is HSE06's by our DFT code. These values leave out spin–orbit coupling, which narrows the ground state's gap by 0.02 eV. The step from the perfect cell's highest filled level to the valence-band top is 0.45 eV, by two HSE06 runs in our DFT code on r²SCAN's structures: the perfect supercell at its one k-point, and the crystal's own cell on a k-mesh. Having only one k-point shifts that level, usually downwards through the exact exchange, and counting the step from it cancels that error.", "A carrier that is widely spread in r²SCAN isn't shown to be localised in the hybrid. In so small a cell its exchange with itself and the size correction then make its level too deep, so that isn't settled.", "As the Fermi level rises through the gap, the defect's charge goes from +1 to 0. (+1/0) isn't settled, and came out 0.35 eV above the valence-band top and 0.74 eV below the conduction-band bottom. No negative state was found to be stable in the gap.", "Counting from the valence-band top, the study from r²SCAN's energies, in the same gap, has (+1/0) shallow, about 0.014 eV from the conduction-band bottom by a hydrogen-like model.", "At a charge of +1, it has 3 Fe at 2.55 to 2.58 Å and 1 Te at 3.04 Å, where Te had 3 Fe at 2.56 Å and 1 Te at 2.91 Å. At a charge of 0, with one unpaired electron and 50% of the atoms' spin on one Te and three Fe, it has 3 Fe at 2.55 to 2.58 Å and 1 Te at 3.05 Å, where Te had 3 Fe at 2.56 Å and 1 Te at 2.91 Å.", "At a charge of 0, HSE06 leaves a force of 0.9 eV/Å, net of any in the perfect cell, on an atom, so that state might gain up to some tenths of an eV by relaxing.", "At a charge of −1 the extra electrons spread widely from each of the search's usual starting structures that settled in PBEsol, whose conduction band lies too low. So four distorted starting structures were relaxed again at a k-point where that band lies 0.17 eV higher. None gave a settled structure with those electrons localised in the gap. A DX centre isn't ruled out.", "The remaining notes are on the crystal's structure and ground state.", "In r²SCAN, a gap as narrow as this crystal's is often half the real one, or less."]}, "run_times": {"this_property": ["Our DFT code, r²SCAN single point (6 atoms, 72 k-points): 6 s on 4 vCPUs (AMD EPYC).", "Our DFT code, HSE06 single point with band energies (6 atoms, 175 k-points, bands at 8 k-points): 2.1 min on 16 vCPUs (AMD EPYC).", "Our DFT code, r²SCAN single point with band energies (6 atoms, 180 k-points, bands at 4 k-points): 8 s on 4 vCPUs (AMD EPYC).", "Our DFT code, r²SCAN DFPT Γ-point phonons, permittivity and Born charges with their ground state (6 atoms, 200 k-points, further k-points of its own for the field's response): 41 s on 16 vCPUs (AMD EPYC).", "pydefect, finite-size charge corrections, 10 runs: 2 to 3 s each on 4 vCPUs (AMD EPYC), summing to 23 s.", "Our DFT code, HSE06 single point of the perfect supercell for the step to the valence-band top (48 atoms, 1 k-point): 58 s on 16 vCPUs (Intel Xeon).", "Our DFT code, HSE06 single point with band edges for the step to the valence-band top (6 atoms, 140 k-points): 38 s on 16 vCPUs (Intel Xeon).", "Its runs, timed or not, include those on the perfect crystal, and the semilocal search for the defect's structures."]}}